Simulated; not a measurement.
{"formula": "TlBH4", "space_group": "Imm2", "property": "refractive index and optical absorption", "method": {"name": "r²SCAN with spin–orbit coupling, by independent particles, with the shift that would give HSE06's gap without the coupling, and without excitons, local fields or phonons", "program": "dft", "known_error": "In our tests it missed 15 measured gaps of compounds of Tl, Pb or Bi by 0.4 eV on average, mostly too low, and eight refractive indices were 4% too high."}, "notes": ["Each transition is smeared by 0.1 eV, which limits how well an onset is placed.", "The remaining notes are on the crystal's structure and ground state.", "The gap in r²SCAN is typically 20 to 30% too narrow, by our tests.", "With spin–orbit coupling a gap in r²SCAN is usually too narrow, so it needn't be nearer the real one than the gap without."], "values": {"refractive_index_at_long_wavelengths": 1.94, "electronic_permittivity": 3.77, "refractive_index_at_589_nm": 2.01, "refractive_index_at_589_nm_by_polarisation": {"along a": 2.04, "along b": 2.0, "along c": 1.99}, "birefringence_at_long_wavelengths": 0.042, "birefringence_at_589_nm": 0.049, "abbe_number": 20, "onset_of_direct_absorption_at_1_per_μm_eV": 4.37, "onset_above_band_gap_eV": 0.44, "onset_of_direct_absorption_at_10_per_μm_eV": 4.75, "direct_absorption_at_589_nm_per_μm": 0, "efficiency_of_an_ideal_solar_cell_0.5_μm_thick_by_direct_absorption_percent": 0.0}, "structure": {"cell": {"a": 5.146, "b": 6.525, "c": 4.635}, "sites": [["Tl", "2a", 0, 0, 0], ["B", "2b", 0, 0.5, 0.1367], ["H", "4c", 0.3052, 0, 0.484], ["H", "4d", 0, 0.3486, 0.2946]], "relaxed_in": "r²SCAN", "starting_structure": "a calculated one from the Alexandria database"}, "ground_state": {"method": "r²SCAN", "program": "dft", "energy_above_hull_meV_per_atom": 11, "magnetic_order": "none"}, "notes_on_the_results": {"notes": ["Every transition is moved up by 0.53 eV, which without the coupling would make the least direct gap 4.81 eV, as in HSE06. The coupling narrows r²SCAN's least direct gap by 0.44 eV, to 3.85 eV, which the shift makes 4.37 eV. It narrows r²SCAN's band gap by 0.61 eV, and the same change turns the 4.55 eV in HSE06 into 3.94 eV.", "The polarisations' onsets lie close together: their spread, from where one reaches 1 per μm to where all do, is 0.03 eV.", "Up to 11 eV, the mean ε₂, smoothed by 0.1 eV, has a peak of 7.4 at 6.1 eV.", "Without the coupling, by the same functional and shift, absorption would reach 1 per μm at 4.88 eV, which is 0.33 eV above its band gap of 4.55 eV; the spread between polarisations would be 0.36 eV; the index at 589 nm would be 1.98; the Abbe number would be 22.6; a film's efficiency would be 0.0%."]}, "run_times": {"this_property": ["r²SCAN single point, 2 runs (6 atoms): 3 s (5×5×5 k-mesh) and 13 s (8×8×8 k-mesh) on 4 vCPUs (Intel Xeon).", "HSE06 single point with band energies (6 atoms, 4×4×4 k-mesh, bands at 1 k-point): 5 s on 16 vCPUs (Intel Xeon).", "r²SCAN+SOC single point with band energies (6 atoms, 5×5×5 k-mesh, with a search for the band edges over many further k-points): 6 s on 16 vCPUs (Intel Xeon).", "r²SCAN+SOC single point with independent-particle optics (6 atoms, 7×7×7 k-mesh, 35×35×35 k-mesh for the optics, 56 bands): 7.1 min on 16 vCPUs (Intel Xeon).", "r²SCAN single point with independent-particle optics (6 atoms, 7×7×7 k-mesh, 35×35×35 k-mesh for the optics, 28 bands): 79 s on 16 vCPUs (Intel Xeon).", "r²SCAN single point with independent-particle optics (6 atoms, 6×6×6 k-mesh, 28 bands, k·p interpolation between the k-points): 29 s on 4 vCPUs (Intel Xeon).", "Together these used 2.3 vCPU-hours."]}}